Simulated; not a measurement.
{"formula": "Ga2SeS2", "space_group": "Cc", "property": "electric field gradients and quadrupole couplings", "method": {"name": "r²SCAN", "program": "dft", "known_error": "In our tests on 74 crystals, 83 quadrupole couplings of various elements lay typically 10% from the measured ones, and within 25% four times in five, though small ones can be far off."}, "notes": ["The gradients are for atoms at rest. Vzz is the tensor's principal value of largest size. A coupling is the size of eQVzz/h, for the isotope's tabulated quadrupole moment Q (Stone, IAEA, INDC(NDS)-0833, 2021). A site's number counts its element's sites in the structure's order.", "The remaining notes are on the crystal's structure and ground state.", "The gap in r²SCAN is typically 20 to 30% too narrow, by our tests."], "values": {"sites": {"Ga1": {"Vzz_1e21_V_per_m2": -6.26, "asymmetry": 0.15, "Vzz_axis": "towards a neighbouring S", "isotope": "69Ga", "quadrupole_coupling_size_MHz": 25.9, "highest_NQR_line_MHz": 13.0}, "Ga2": {"Vzz_1e21_V_per_m2": -5.83, "asymmetry": 0.35, "Vzz_axis": "towards a neighbouring S", "isotope": "69Ga", "quadrupole_coupling_size_MHz": 24.1, "highest_NQR_line_MHz": 12.3}, "Se": {"Vzz_1e21_V_per_m2": -18.7, "asymmetry": 0.13}, "S1": {"Vzz_1e21_V_per_m2": -14.5, "asymmetry": 0.59, "isotope": "33S", "quadrupole_coupling_size_MHz": 24.4, "highest_NQR_line_MHz": 12.9}, "S2": {"Vzz_1e21_V_per_m2": -10.5, "asymmetry": 0.1, "isotope": "33S", "quadrupole_coupling_size_MHz": 17.7, "highest_NQR_line_MHz": 8.86}}}, "structure": {"cell": {"a": 11.375, "b": 6.634, "c": 7.21, "beta": 121.1}, "sites": [["Ga", "4a", 0, 0.0601, 0], ["Ga", "4a", 0.1631, 0.3959, 0.4982], ["Se", "4a", 0.0225, 0.4151, 0.106], ["S", "4a", 0.2011, 0.0909, 0.6407], ["S", "4a", 0.3643, 0.4217, 0.123]], "relaxed_in": "r²SCAN", "starting_structure": "a calculated one from the Open Quantum Materials Database"}, "ground_state": {"method": "r²SCAN", "program": "dft", "energy_above_hull_meV_per_atom": 2, "magnetic_order": "none"}, "notes_on_the_results": {"notes": ["By Löwdin's projections, Ga1's p orbital along the axis of Vzz holds 0.58 electrons, and the two across it 0.54 each on average; Ga2's p orbital along the axis of Vzz holds 0.58 electrons, and the two across it 0.55 each on average. These counts move charge from anions to cations, so they compare only between sites with like neighbours, and to about 0.03 electron. In our tests an imbalance of under 0.2 electron followed the gradient poorly."]}, "run_times": {"this_property": ["r²SCAN single point with electric field gradients (10 atoms, 160 k-points): 26 s on 4 vCPUs (AMD EPYC).", "r²SCAN single point (10 atoms, 160 k-points): 31 s on 4 vCPUs (AMD EPYC).", "Together these used 3.8 vCPU-minutes."]}}